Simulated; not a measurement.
{"formula": "Li3Cr2TiS6", "space_group": "C2/m", "property": "magnetic ground state among collinear orders", "method": {"name": "r²SCAN", "program": "dft", "known_error": "On insulators without a U in our tests, it told rightly whether a magnet has a net moment or is an antiferromagnet in 124 of 135, missed measured ordered moments by 0.4 μB on average, and gave an order to 9 of 22 that really have none. Its competing phases and elements may have used any of our builds. Put on one zero, their energies agreed within 0.13 meV per atom in nine of ten, but about one magnetic run in fifty ended in another state."}, "notes": ["The moments are spins alone, and a site's is that within a sphere whose radius is about 0.4 of its atom's shortest bond.", "A label such as S2 counts that element's sites, in the structure's order."], "caution": "Some of these results are doubtful; see the notes after them.", "values": {"magnetic_order": "antiferromagnetic", "kind_of_order_is_decided_in_this_method": true, "net_moment_μB_per_formula_unit": 0.0, "site_moments_μB": {"Cr": [2.71, -2.71], "Ti": [0.68, -0.68], "S2": [0.07, -0.07, 0.03, -0.03]}, "list_of_orders": [{"order": "parallel spins on Cr with Ti opposed", "energy_meV_per_magnetic_atom": 0}, {"order": "spins opposed in none of the Cr–Cr pairs at 3.50 Å, none at 3.52 Å, none at 6.03 Å, none at 6.08 Å and all at 6.34 Å", "energy_meV_per_magnetic_atom": 0.1}, {"order": "the ground state's order (spins opposed in half of the Cr–Cr pairs at 3.50 Å, 1/4 at 3.52 Å, half at 6.03 Å, 3/4 at 6.08 Å and 2/3 at 6.34 Å)", "energy_meV_per_magnetic_atom": 0.4}, {"order": "spins opposed in none of the Cr–Cr pairs at 3.50 Å, none at 3.52 Å, all at 6.03 Å, none at 6.08 Å and 1/3 at 6.34 Å", "energy_meV_per_magnetic_atom": 4.5}, {"order": "spins opposed in all of the Cr–Cr pairs at 3.50 Å, half at 3.52 Å, none at 6.03 Å, half at 6.08 Å and 1/3 at 6.34 Å", "energy_meV_per_magnetic_atom": 13.1}]}, "structure": {"cell": {"a": 15.726, "b": 3.499, "c": 7.261, "beta": 106.2}, "sites": [["Li", "2a", 0, 0, 0], ["Li", "4i", 0.3331, 0, 0.6687], ["Cr", "4i", 0.334, 0, 0.1682], ["Ti", "2c", 0, 0, 0.5], ["S", "4i", 0.1644, 0, 0.5982], ["S", "4i", 0.1739, 0, 0.066], ["S", "4i", 0.495, 0, 0.2544]], "relaxed_in": "r²SCAN", "starting_structure": "a calculated one, made by putting other elements into a structure from the Materials Project or the Crystallography Open Database and relaxing it with the learned potential PET-OMat"}, "ground_state": {"method": "r²SCAN", "program": "dft", "energy_above_hull_meV_per_atom": 23}, "notes_on_the_results": {"notes": ["By their coarse meshes of k-points, the list's energies can be several meV off.", "Spins are opposed in 3/4 of the Cr–Ti pairs at 3.49 Å and in half of the Cr–Cr pairs at 3.50 Å.", "This is the lowest state found from 15 collinear starts. The list's distances and energies, per Cr or Ti atom, are from rougher runs with fewer k-points, on the structure relaxed from parallel spins. With the two compared states relaxed and with the full k-points, this state lies 3.7 meV per Cr or Ti atom below the state whose large Cr spins are parallel. The list leaves out further states, from +4.5 up.", "In its magnetic order, a distortion strains the crystal by up to 0.2% and shifts atoms by up to 0.06 Å, which is averaged out in the structure that is given. Before that averaging, Ti has 6 S at 2.45 to 2.52 Å.", "Calculated moments can open a gap as narrow as this crystal's in one that is really a metal, as r²SCAN's do in TaSe₂, though a real gap may also be wider."]}}